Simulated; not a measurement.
{"formula": "Sc3AuZn", "space_group": "Cmcm", "property": "relaxed structure and formation energy", "method": {"name": "r²SCAN", "program": "our DFT code", "known_error": "On alloys and other crystals with few anions or none in our tests, it missed measured formation enthalpies by 0.05 eV per atom and volumes by 1.5% on average. Its competing phases and elements may have used any of our builds. Put on one zero, their energies agreed within 0.13 meV per atom in nine of ten, but about one magnetic run in fifty ended in another state."}, "notes": ["A learned potential took the relaxation's first steps, and DFT finished it. No distortion of lower symmetry was looked for, except any that an order of spins or orbitals brings, so the crystal may be unstable against one.", "The values with spin–orbit coupling rest on a further run, with no atom moved and the spins started along c. All the others leave it out. In our tests on six compounds, our DFT code and VASP differed by 0.01 eV per atom on average in the coupling's effect on the formation energy.", "The hull is built from a list of measured and predicted phases of these elements, in the same method. Most of those were relaxed by a learned potential and then loosely by DFT, which in a few left the potential's cell as it was.", "In our tests the cohesive energies of 22 transition metals missed by 0.4 eV per atom on average, and a compound carries its elements' errors in proportion.", "The states at the Fermi level are averaged over about 0.1 eV.", "A label such as Sc1 counts that element's sites, in the structure's order.", "The formation energy is relative to hcp Sc (ferromagnetic in r²SCAN, unlike the real metal; the moments lower that metal by about 40 meV per Sc atom), fcc Au and hcp Zn.", "Our list of phases has no other structure of this formula, so none was compared.", "r²SCAN can give a metal moments that are too large, or that the real one lacks, and can choose the wrong order."], "structure": {"cell": {"a": 4.766, "b": 17.737, "c": 4.762}, "sites": [["Sc", "4c", 0, 0.0614, 0.25], ["Sc", "4c", 0, 0.2498, 0.25], ["Sc", "4c", 0, 0.4376, 0.25], ["Au", "4c", 0, 0.6556, 0.25], ["Zn", "4c", 0, 0.8486, 0.25]], "relaxed_in": "r²SCAN", "before_relaxation": {"source": "a calculated one from the Alexandria database", "space_group": "Cmcm", "cell": {"a": 4.746, "b": 18.2, "c": 4.739}, "sites": [["Sc", "4c", 0, 0.0611, 0.25], ["Sc", "4c", 0, 0.2497, 0.25], ["Sc", "4c", 0, 0.4372, 0.25], ["Au", "4c", 0, 0.6581, 0.25], ["Zn", "4c", 0, 0.8468, 0.25]]}}, "values": {"formation_energy_eV_per_atom": -0.507, "energy_above_hull_meV_per_atom": 85, "cohesive_energy_eV_per_atom": 3.9, "band_gap_eV": 0.0, "states_at_fermi_level_per_eV_per_atom": 0.56, "unenhanced_sommerfeld_coefficient_mJ_per_K2_per_mol_of_atoms": 1.31, "density_g_per_cm3": 6.55, "volume_Å3_per_atom": 20.13, "magnetic_order": "antiferromagnetic", "kind_of_order_is_decided_in_this_method": true, "net_moment_μB_per_formula_unit": 0.0, "formation_energy_with_spin_orbit_eV_per_atom": -0.525, "band_gap_with_spin_orbit_eV": 0.0, "states_at_fermi_level_with_spin_orbit_per_eV_per_atom": 0.55, "dimensions_of_bonding": 3, "is_polar": false, "nearest_neighbours_Å": {"Sc–Zn": 2.86, "Sc–Au": 2.9}, "neighbours": {"Sc1": "2 Zn at 2.87 Å, 2 Au at 2.91 Å and 9 Sc at 3.23 to 3.37 Å", "Sc2": "4 Au at 2.91 Å, 4 Zn (2 at 2.95 and 2 at 2.96 Å) and 6 Sc (1 at 3.33, 1 at 3.34 and 4 at 3.37 Å)", "Sc3": "2 Zn at 2.86 Å, 2 Au at 2.90 Å and 9 Sc at 3.24 to 3.37 Å", "Au": "8 Sc (2 at 2.90 and 6 at 2.91 Å) and 5 Zn (4 at 3.37 and 1 at 3.42 Å)", "Zn": "8 Sc at 2.86 to 2.96 Å and 5 Au (4 at 3.37 and 1 at 3.42 Å)"}, "lowest_mixture_of_other_formulas": [{"formula": "Sc2Au", "space_group": "Pnma", "share_of_atoms": 0.6, "formation_energy_eV_per_atom": -0.715, "structure_is_from": "the Materials Project"}, {"formula": "ScZn", "space_group": "Pm-3m", "share_of_atoms": 0.4, "formation_energy_eV_per_atom": -0.407, "structure_is_from": "the Materials Project"}], "energy_above_that_mixture_meV_per_atom": 85}, "run_times": {"relaxation_and_ground_state": ["The learned potential PET-MAD, first guess at the structure, which DFT may not use (10 atoms): 9 s on 4 vCPUs (AMD EPYC).", "Our DFT code, r²SCAN single point, 7 runs (10 atoms): from 11 s (160 k-points, light settings) to 35 s (160 k-points, spin-polarised, light settings) on 4 vCPUs (AMD EPYC), summing to 2.6 min.", "Our DFT code, r²SCAN single point, 12 runs (spin-polarised): from 14 s (20 atoms, 80 k-points, light settings) to 47 s (20 atoms, 96 k-points, light settings) on 16 vCPUs (AMD EPYC), summing to 5.0 min.", "Our DFT code, r²SCAN relaxation, 2 runs (spin-polarised): 26 s (10 atoms, 196 k-points, 5 steps) and 40 s (20 atoms, 224 k-points, 4 steps) on 16 vCPUs (AMD EPYC).", "Our DFT code, r²SCAN single point, 3 runs (10 atoms, 160 k-points, spin-polarised, light settings): 2.2 to 2.8 min each on 4 vCPUs (AMD EPYC), summing to 7.7 min.", "Our DFT code, r²SCAN single point, 4 runs (20 atoms, 80 k-points, spin-polarised, light settings): 25 to 83 s each on 16 vCPUs (AMD EPYC), summing to 3.9 min.", "Our DFT code, r²SCAN single point with band energies (20 atoms, 224 k-points, bands at 138 k-points, spin-polarised): 83 s on 16 vCPUs (AMD EPYC).", "Our DFT code, r²SCAN single point with density of states (20 atoms, 50 k-points, 400-point k-mesh for the density of states, spin-polarised): 39 s on 16 vCPUs (AMD EPYC).", "Our DFT code, r²SCAN+SOC single point with density of states (20 atoms, 50 k-points, 400-point k-mesh for the density of states): 2.6 min on 16 vCPUs (AMD EPYC).", "Together these used 4.6 vCPU-hours."]}}